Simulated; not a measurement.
{"formula": "Sr2YGaS5", "space_group": "Cmc2_1", "property": "surface energy and band edges", "of": {"face": "(1 0 0)", "termination": "Sr2YGaS5, with Sr2YGaS5 at 1.97 Å beneath it as cut"}, "method": {"name": "r²SCAN on a slab, with HSE06 for the band edges that are marked so", "program": "dft", "known_error": "In our tests on ten faces, ionisation energies were on average 0.4 eV off in HSE06 and 0.8 in r²SCAN, and up to 1.1 and 1.7 too low (MgO), and seven faces' affinities 0.3 and 0.4 eV off on average, and up to 0.9 and 1.2; the surface energy is untested."}, "notes": ["The band edges are the crystal's own, and leave out the face's states in the gap.", "The cut breaks 10.9 Sr–S (2.98 to 3.28 Å), 3.6 Y–S (2.68 to 2.79 Å) and 1.8 Ga–S (2.36 Å) bonds per nm², for the two new faces together.", "The slab is bare and stoichiometric. A learned potential (PET-OMat) chose its cut and starting positions, from which r²SCAN relaxed it, with its middle held. A reconstruction may have been missed.", "The remaining notes are on the crystal's structure and ground state.", "The gap in r²SCAN is typically 20 to 30% too narrow, by our tests."], "structure": {"cell": {"a": 3.94, "b": 17.787, "c": 12.364}, "sites": [["Sr", "4a", 0, 0.1158, 0], ["Sr", "4a", 0, 0.126, 0.3568], ["Y", "4a", 0, 0.2069, 0.6545], ["Ga", "4a", 0, 0.4439, 0.2515], ["S", "4a", 0, 0.0438, 0.6482], ["S", "4a", 0, 0.2935, 0.0069], ["S", "4a", 0, 0.319, 0.3097], ["S", "4a", 0, 0.3542, 0.6755], ["S", "4a", 0, 0.4975, 0.9094]], "relaxed_in": "r²SCAN", "starting_structure": "a calculated one from the Alexandria database", "slab": {"atoms": 162, "thickness_A": 17.7, "surface_cell": {"a": 12.36, "b": 17.79, "gamma": 90.0}}}, "values": {"surface_energy_J_per_m2": 0.97, "ionisation_energy_eV": 5.4, "electron_affinity_eV": 3.17, "ionisation_energy_hse06_eV": 5.77, "electron_affinity_hse06_eV": 2.92, "gap_at_face_eV": 1.8, "filled_surface_states_above_valence_top_eV": 0.43, "tensile_surface_stress_averaged_over_directions_N_per_m": 0.0, "outer_atoms_move_out_from_slab_middle_A": {"Sr": -0.25, "S": {"least": -0.09, "greatest": 0.22}, "Ga": -0.42, "Y": -0.26}}, "ground_state": {"method": "r²SCAN", "program": "dft", "energy_above_hull_meV_per_atom": 19, "magnetic_order": "none"}, "run_times": {"this_property": ["The learned potential PET-OMat, first guess at the structure, which DFT may not use (18 atoms): 10 s on 4 vCPUs (Intel Xeon).", "The learned potential PET-OMat, screening and relaxations of candidate slabs, 4 runs (at most 128 atoms): from 52 s (1 face) to 8.0 min (15 faces) on 16 vCPUs (AMD EPYC), summing to 12 min.", "r²SCAN relaxation in a fixed cell, 4 runs (cell with vacuum): from 28 s (36 atoms, 10 k-points, 6 steps) to 3.6 min (162 atoms, 2 k-points, 7 steps) on 16 vCPUs (AMD EPYC), summing to 5.7 min.", "r²SCAN single point, 20 runs: from 14 s (18 atoms, 52 k-points) to 8.5 min (108 atoms, 28 k-points, cell with vacuum) on 16 vCPUs (AMD EPYC), summing to 34 min.", "r²SCAN single point, 4 runs: from 21 s (18 atoms, 48 k-points) to 31 s (36 atoms, 4 k-points, cell with vacuum) on 4 vCPUs, summing to 1.8 min.", "r²SCAN single point with band energies, 2 runs (cell with vacuum): 95 s (54 atoms, 12 k-points, bands at 21 k-points) and 7.4 min (162 atoms, 4 k-points, bands at 12 k-points) on 16 vCPUs (AMD EPYC).", "r²SCAN single point with band energies, 2 runs (18 atoms, bands at 1 k-point): 17 s (20 k-points) and 19 s (24 k-points) on 4 vCPUs (AMD EPYC).", "HSE06 single point, 3 runs: from 23 s (18 atoms, 24 k-points) to 2.2 min (108 atoms, 1 k-point, cell with vacuum) on 16 vCPUs (AMD EPYC), summing to 3.8 min.", "Together these used 17 vCPU-hours.", "These runs were for 6 cuts of its faces together."]}}